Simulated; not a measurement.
{"formula": "ZnS", "space_group": "R3m", "property": "band gap", "method": {"name": "HSE06, without phonons or spin–orbit coupling, but for the values that name the coupling", "program": "dft", "known_error": "In our tests on 150 semiconductors to which it gave 1 to 4 eV, HSE06 missed the measured gap by 0.3 eV on average, and was up to about 1 eV too narrow in ionic ones."}, "notes": ["The remaining notes are on the crystal's structure and ground state.", "A crystal with this formula and space group has been made, but this one began from another, predicted structure, and needn't have the same arrangement of atoms."], "values": {"band_gap_eV": 3.4, "gap_type": "direct", "valence_top_at": "Γ", "conduction_bottom_at": "Γ", "least_direct_gap_eV": 3.4, "band_gap_with_spin_orbit_eV": 3.38}, "measured": ["Measured on ZnS (phase not stated): band gap 3.6 eV (300 K).", "Measured on ZnS (cubic, F-43m): band gap 3.67 eV (298 K).", "Measured on ZnS (zincblende, F-43m): band gap 3.85 eV (19 K, measured value quoted from literature).", "Measured on ZnS (sphalerite, F-43m): band gap 3.6 eV.", "Measured on ZnS (phase not stated): band gap 3.6 eV (bulk).", "Measured on ZnS (β, F-43m): band gap 3.6 eV (0 K)."], "structure": {"cell": {"a": 3.809, "c": 46.738}, "sites": [["Zn", "3a", 0, 0, 0], ["Zn", "3a", 0, 0, 0.1334], ["Zn", "3a", 0, 0, 0.2668], ["Zn", "3a", 0, 0, 0.5334], ["Zn", "3a", 0, 0, 0.7334], ["S", "3a", 0, 0, 0.0499], ["S", "3a", 0, 0, 0.1833], ["S", "3a", 0, 0, 0.3167], ["S", "3a", 0, 0, 0.5834], ["S", "3a", 0, 0, 0.7834]], "relaxed_in": "r²SCAN", "starting_structure": "a calculated one from the Materials Project"}, "ground_state": {"method": "r²SCAN", "program": "dft", "energy_above_hull_meV_per_atom": 0, "band_gap_eV": 2.73, "magnetic_order": "none"}, "notes_on_the_results": {"notes": ["The gap with spin–orbit coupling is HSE06's, less the 0.02 eV that the coupling takes from the gap in r²SCAN on this structure."]}, "run_times": {"this_property": ["HSE06 single point with band energies (10 atoms, 64 k-points, bands at 1 k-point): 16 s on 16 vCPUs (Intel Xeon).", "r²SCAN+SOC single point with band energies (10 atoms, 64 k-points, with a search for the band edges over many further k-points): 20 s on 16 vCPUs (Intel Xeon).", "Together these used 9.6 vCPU-minutes.", "Of these, the runs added for a study of the band edges with spin–orbit coupling (methods run: r²SCAN+SOC) used 5.3 vCPU-minutes.", "A calculation may also rest on runs that weren't added for it."]}}